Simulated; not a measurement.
{"formula": "LaMg2In", "space_group": "F-43m", "property": "plasma frequency and Fermi velocity", "method": {"name": "r²SCAN", "program": "The DFT code and BoltzTraP2 26.3.1", "known_error": "In our tests on 28 metals, its plasma frequencies missed the measured ones by 13% in the median and were mostly too high, most of all in the magnets Fe and FeSn, at 1.7 and 2.6 times the measured."}, "notes": ["BoltzTraP2 interpolated the bands from 3107 irreducible k-points. The sums over the Fermi surface are at 300 K, without spin–orbit coupling. The plasma frequency is Drude's, unscreened. All electrons are taken to have one mean free path λ, which isn't calculated. Correlations that make electrons heavier are left out."], "values": {"plasma_frequency_eV": 3.33, "rms_fermi_velocity_1e5_m_per_s": 6.0, "resistivity_times_mean_free_path_1e-16_ohm_m2": 28.1}, "structure": {"cell": {"a": 7.486}, "sites": [["La", "4a", 0, 0, 0], ["Mg", "4b", 0.5, 0.5, 0.5], ["Mg", "4c", 0.25, 0.25, 0.25], ["In", "4d", 0.75, 0.75, 0.75]], "relaxed_in": "r²SCAN", "starting_structure": "a calculated one from the Alexandria database"}, "ground_state": {"method": "r²SCAN", "program": "dft", "energy_above_hull_meV_per_atom": 82, "magnetic_order": "none"}, "notes_on_the_results": {"notes": ["On their own k-mesh, these sums have 0.31 states per eV and atom at the Fermi level."]}, "run_times": {"this_property": ["r²SCAN single point with band energies, 9 runs (4 atoms, 432 k-points): from 8 s (bands at 35 k-points) to 26 s (bands at 320 k-points) on 4 vCPUs (AMD EPYC), summing to 2.8 min.", "r²SCAN single point with band energies, 2 runs (4 atoms, 432 k-points): 15 s (bands at 1,140 k-points) and 29 s (bands at 3,107 k-points) on 16 vCPUs (AMD EPYC).", "BoltzTraP2, band interpolation and Boltzmann transport, 6 runs (4 atoms, 3 bands): from 6 s (35 irreducible k-points) to 2.9 min (3,107 irreducible k-points) on 4 vCPUs (AMD EPYC), summing to 3.8 min.", "Together these used 38 vCPU-minutes."]}}